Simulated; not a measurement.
{"formula": "MgPt2RhO6", "space_group": "Cmmm", "property": "magnetic moments under pressure", "method": {"name": "r²SCAN, from cells of slightly less and more volume with the shape and atoms relaxed, at 0 K", "program": "dft", "known_error": "In our tests of r²SCAN on three strongly magnetic metals, the net moment's fall with pressure was within 12% of the measured one in two of them, but three times too small in YFe₂, and in 29 crystals whose d ln m/d ln V was 1 or more, another meta-GGA found no magnetic order in half, and typically differed by a factor of two in the rest."}, "notes": ["The values leave out spin–orbit coupling.", "The remaining notes are on the crystal's structure and ground state.", "Without a U, r²SCAN can turn an insulating oxide or halide with moments into a metal.", "r²SCAN can give a metal moments that are too large, or that the real one lacks, and can choose the wrong order."], "caution": "The crystal's structure or ground state is in some doubt; see the notes after the results.", "structure": {"cell": {"a": 7.076, "b": 9.992, "c": 3.138}, "sites": [["Mg", "2a", 0, 0, 0], ["Pt", "4f", 0.25, 0.25, 0.5], ["Rh", "2b", 0.5, 0, 0], ["O", "4j", 0, 0.1477, 0.5], ["O", "8p", 0.2088, 0.3724, 0]], "relaxed_in": "r²SCAN", "starting_structure": "a calculated one from the Open Quantum Materials Database"}, "values": {"log_moment_slope_with_log_volume": null, "hydrostatic_bulk_modulus_GPa": 210}, "ground_state": {"method": "r²SCAN", "program": "dft", "energy_above_hull_meV_per_atom": 64, "magnetic_order": "ferromagnetic", "kind_of_order_is_decided_in_this_method": false}, "notes_on_the_results": {"notes": ["With 2% less and more volume (steps of 0.02 in ln V), and the shape and atoms relaxed, in the same magnetic order, the pressure changes by +4.38 and −4.02 GPa, which is a bulk modulus of 210 GPa. Each 1% of volume changes a by 0.35%, b by 0.29% and c by 0.36%.", "The moments are too weak for a slope, at 0.045 μB per atom. From the squeezed cell to the stretched one, the integral of the spin density's size is 0.044, 0.045 and 0.046 μB per atom.", "The remaining notes are on the crystal's structure and ground state.", "The magnetic order is undecided, since the lowest states are too close to rank with confidence."]}, "run_times": {"this_property": ["r²SCAN relaxation in a fixed cell, 6 runs (10 atoms, 784 k-points, spin-polarised): from 16 s (1 step) to 51 s (4 steps) on 16 vCPUs (Intel Xeon), summing to 3.2 min."]}}